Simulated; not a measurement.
{"formula": "PSe", "space_group": "C2/m", "property": "effective masses", "method": {"name": "r²SCAN+rVV10 without spin–orbit coupling or phonons, as the bare bands' conductivity masses, averaged over each edge's carriers at 300 K", "program": "The DFT code and BoltzTraP2 26.3.1", "known_error": "In our tests against HSE06 with spin–orbit coupling, r²SCAN's mean masses were 8% off for the electrons of 12 semiconductors and 13% off for the holes of nine, which were mostly too light."}, "notes": ["A carrier's mass is the harmonic mean over directions.", "The distance to the next band is the least at one k-point, among the states within 0.1 eV of the edge.", "Coordinates of k are in the reciprocal axes of the conventional cell."], "caution": "The crystal's structure or ground state is in some doubt; see the notes after the results.", "structure": {"cell": {"a": 12.809, "b": 3.363, "c": 4.736, "beta": 99.93}, "sites": [["P", "4i", 0.078, 0, 0.4264], ["Se", "4i", 0.3535, 0, 0.2607]], "relaxed_in": "r²SCAN+rVV10", "starting_structure": "a calculated one from the Alexandria database"}, "values": {"electron_mass_mₑ": 0.3, "electron_masses_by_direction_mₑ": {"along b": 0.15, "at 13° from the normal to the bc plane": 0.42, "at 13° from c": 1.4}, "electron_density_of_states_mass_mₑ": 0.68, "effective_density_of_conduction_states_at_300_K_per_cm3": 1.4e+19, "conduction_bottom_at": "near k = (0.67, 0, 0.24)", "distance_to_the_next_conduction_band_eV": 0.45, "hole_mass_mₑ": 0.81, "hole_masses_by_direction_mₑ": {"at 3° from c": 0.41, "along b": 1.4, "at 3° from the normal to the bc plane": 1.6}, "hole_density_of_states_mass_mₑ": 1.4, "effective_density_of_valence_states_at_300_K_per_cm3": 4.2e+19, "valence_top_at": "near k = (0, 0.1, 0.5)", "distance_to_the_next_valence_band_eV": 0.83}, "ground_state": {"method": "r²SCAN+rVV10", "program": "dft", "energy_above_hull_meV_per_atom": 61, "magnetic_order": "none"}, "notes_on_the_results": {"notes": ["The remaining notes are on the crystal's structure and ground state.", "The crystal lies 61 meV per atom above another structure of this formula, one from the Materials Project in space group P2_1/c.", "At its size, the gap in r²SCAN+rVV10 is typically 20 to 40% too narrow, by our tests, and can be under half the real one."]}, "run_times": {"this_property": ["r²SCAN+rVV10 single point with band energies, 4 runs (4 atoms, 240 k-points): from 7 s (bands at 1 k-point) to 19 s (bands at 245 k-points) on 4 vCPUs (Intel Xeon), summing to 60 s.", "r²SCAN+rVV10 single point with band energies, 2 runs (4 atoms, 240 k-points, bands at 320 k-points): 7 to 8 s each on 16 vCPUs (Intel Xeon).", "BoltzTraP2, band interpolation and Boltzmann transport (4 atoms, 3 bands, 652 irreducible k-points): 12 s on 4 vCPUs (AMD EPYC).", "Together these used 8.8 vCPU-minutes."]}}